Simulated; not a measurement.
{"formula": "K3U2HfS6", "space_group": "C2/m", "property": "band gap", "method": {"name": "HSE06, without phonons or spin–orbit coupling", "program": "dft", "known_error": "In our tests HSE06 left no gap in two magnets that are measured to have one of about 1 eV or more."}, "notes": ["The calculation keeps the crystal's symmetry, so it could miss a gap that needs orbitals or charges to order, or atoms to pair.", "The remaining notes are on the crystal's structure and ground state.", "A partly filled 5f shell has several states in r²SCAN, and a calculation can end in one that is up to 0.1 eV per atom above the lowest, with another gap and another ranking of the magnetic orders. In our tests, r²SCAN's volumes for metals with moments on uranium ran from 4% too small to 7% too large.", "DFT can miss strong correlation in the 5f bands of uranium, so the real states at the Fermi level may be quite different.", "r²SCAN can give a metal moments that are too large, or that the real one lacks, and can choose the wrong order."], "caution": "The crystal's structure or ground state is in some doubt; see the notes after the results.", "structure": {"cell": {"a": 6.894, "b": 11.924, "c": 7.735, "beta": 107.33}, "sites": [["K", "2a", 0, 0, 0], ["K", "4g", 0, 0.33, 0], ["U", "4h", 0, 0.1665, 0.5], ["Hf", "2d", 0, 0.5, 0.5], ["S", "4i", 0.2574, 0, 0.7046], ["S", "8j", 0.2244, 0.3444, 0.7047]], "relaxed_in": "r²SCAN", "starting_structure": "a calculated one from the Alexandria database"}, "values": {"band_gap_eV": 0.0}, "ground_state": {"method": "r²SCAN", "program": "dft", "energy_above_hull_meV_per_atom": 30, "band_gap_eV": 0.0, "band_gap_with_spin_orbit_eV": 0.0, "magnetic_order": "antiferromagnetic"}, "notes_on_the_results": {"notes": ["The remaining notes are on the crystal's structure and ground state.", "The ground state's moments on uranium are the spins alone, without the orbital moments that spin–orbit coupling brings. The real moments on uranium, and their order, may be quite different, and in many such metals they vanish.", "In its magnetic order, a distortion strains the crystal by up to 0.3% and shifts atoms by up to 0.01 Å, which is averaged out in the structure that is given."]}, "run_times": {"this_property": ["HSE06 single point with band energies, 4 runs (24 atoms, 18 k-points, bands at 12 k-points, spin-polarised): 29 to 48 min each on 32 vCPUs (Intel Xeon), summing to 2.5 h.", "PBEsol+U single point, 3 runs (24 atoms, 6 k-points, spin-polarised): 45 s to 4.8 min each on 4 vCPUs (Intel Xeon), summing to 6.4 min.", "PBEsol+U search for the lowest filling of the orbitals (24 atoms, 6 k-points, spin-polarised, light settings): 6.8 min on 4 vCPUs (Intel Xeon).", "Together these used 81 vCPU-hours."]}}